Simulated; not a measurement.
{"formula": "Sc12In3Ga", "space_group": "P4/mmm", "property": "electric field gradients and quadrupole couplings", "method": {"name": "r²SCAN", "program": "dft", "known_error": "In our tests on 74 crystals, none a known magnet or with a U, 83 quadrupole couplings lay typically 10% from the measured ones, but small ones can be far off, and in four salts with nearly degenerate d orbitals Fe's Mössbauer splittings were mostly 1.6 to 3 times too large."}, "notes": ["The gradients are for atoms at rest. Vzz is the tensor's principal value of largest size. A coupling is the size of eQVzz/h, for the isotope's tabulated quadrupole moment Q (Stone, IAEA, INDC(NDS)-0833, 2021). A site's number counts its element's sites in the structure's order.", "Spin–orbit coupling is left out, which can move the gradients at and beside In. In our tests it moved some heavy elements' by next to nothing, and Bi's in Bi₂Se₃ by over half.", "The gradients are those of the magnetic state, whose order, uneven filling of the orbitals or slight distortion can give a site a gradient or an asymmetry that the structure's symmetry forbids. Where it makes a site's atoms differ, the largest is given. An NQR line leaves out the hyperfine field of that order, which would split it.", "The remaining notes are on the crystal's structure and ground state.", "r²SCAN can give a metal moments that are too large, or that the real one lacks, and can choose the wrong order."], "values": {"sites": {"Sc1": {"Vzz_1e21_V_per_m2": -1.33, "asymmetry": 0.0, "isotope": "45Sc", "quadrupole_coupling_size_MHz": 7.05, "highest_NQR_line_MHz": 1.51}, "Sc2": {"Vzz_1e21_V_per_m2": -2.13, "asymmetry": 0.0, "isotope": "45Sc", "quadrupole_coupling_size_MHz": 11.3, "highest_NQR_line_MHz": 2.43}, "Sc3": {"Vzz_1e21_V_per_m2": -1.38, "asymmetry": 0.0, "isotope": "45Sc", "quadrupole_coupling_size_MHz": 7.32, "highest_NQR_line_MHz": 1.57}, "Sc4": {"Vzz_1e21_V_per_m2": -1.6, "asymmetry": 0.03, "isotope": "45Sc", "quadrupole_coupling_size_MHz": 8.52, "highest_NQR_line_MHz": 1.83}, "Sc5": {"Vzz_1e21_V_per_m2": -1.45, "asymmetry": 0.05, "isotope": "45Sc", "quadrupole_coupling_size_MHz": 7.72, "highest_NQR_line_MHz": 1.65}, "In1": {"Vzz_1e21_V_per_m2": 0.22, "asymmetry": 0.0, "isotope": "115In", "quadrupole_coupling_size_MHz": 4.11, "highest_NQR_line_MHz": 0.684}, "In2": {"Vzz_1e21_V_per_m2": 0.31, "asymmetry": 0.0, "isotope": "115In", "quadrupole_coupling_size_MHz": 5.73, "highest_NQR_line_MHz": 0.955}, "Ga": {"Vzz_1e21_V_per_m2": -0.64, "asymmetry": 0.0, "Vzz_axis": "along c", "isotope": "69Ga", "quadrupole_coupling_size_MHz": 2.67, "highest_NQR_line_MHz": 1.33}}}, "structure": {"cell": {"a": 4.493, "c": 17.961}, "sites": [["Sc", "1a", 0, 0, 0], ["Sc", "1b", 0, 0, 0.5], ["Sc", "2g", 0, 0, 0.2532], ["Sc", "4i", 0, 0.5, 0.1267], ["Sc", "4i", 0, 0.5, 0.3804], ["In", "1c", 0.5, 0.5, 0], ["In", "2h", 0.5, 0.5, 0.253], ["Ga", "1d", 0.5, 0.5, 0.5]], "relaxed_in": "r²SCAN", "starting_structure": "a calculated one from the Alexandria database"}, "ground_state": {"method": "r²SCAN", "program": "dft", "energy_above_hull_meV_per_atom": 29, "magnetic_order": "ferromagnetic"}, "notes_on_the_results": {"notes": ["By Löwdin's projections, Ga's p orbital along the axis of Vzz holds 1.01 electrons, and the two across it 1.00 each on average. These counts move charge from anions to cations, so they compare only between sites with like neighbours, and to about 0.03 electron. In our tests an imbalance of under 0.2 electron followed the gradient poorly.", "At Sc1, Sc2, Sc3, Sc4, Sc5, In1 and In2, a coarser mesh of k-points may change the gradient by up to a quarter, or by 0.04 × 10²¹ V/m² where it is small."]}, "run_times": {"this_property": ["r²SCAN single point with electric field gradients, 2 runs (16 atoms, spin-polarised): 40 s (256 k-points) and 62 s (512 k-points) on 16 vCPUs (AMD EPYC).", "r²SCAN single point (16 atoms, 676 k-points, spin-polarised): 80 s on 16 vCPUs (AMD EPYC).", "Together these used 49 vCPU-minutes."]}}